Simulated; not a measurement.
{"formula": "Sc4PdCu2In", "space_group": "R-3m", "property": "optical response and colour of a metal", "method": {"name": "r²SCAN", "program": "dft", "known_error": "In our tests on 21 metals, its reflectance near 633 nm missed the measured one by 4 percentage points in the median, but by 19 to 28 in copper, TiN and AuAl₂, and in an earlier test by 38 in VN."}, "notes": ["The spectrum is that of independent particles, without local fields or spin–orbit coupling. The free electrons' damping isn't calculated, but taken as 0.1 eV. The transitions between bands are smeared by 0.1 eV, and their lifetimes, which would smooth peaks and dips, are left out.", "A reflectance is a flat surface's at normal incidence, and the colour is that of its mirror reflection in daylight. They and ε are means over polarisations. The film is free-standing and has that mean ε, and the sunlight is AM1.5G. The sphere is far smaller than the wavelength, and a value for a range is a mean over photon energy.", "r²SCAN puts the filled d bands of Cu too high, so any transitions from them begin too low, in a true metal by some tenths of an eV.", "The lowest plasmon is taken as the first energy at which ε₁ rises through zero with an ε₂ under 2, or under 5 if that zero is sharp. The strongest peak of energy loss can lie far higher. Over 8 eV ε₁ often grazes zero, so the plasmon can be many eV wide, and another zero could have counted. Its energy hasn't been tested against measurement."], "values": {"unscreened_plasma_energy_of_free_electrons_eV": 4.42, "least_unscreened_plasma_energy_over_polarisations_eV": 4.09, "polarisation_of_plasmon_and_onset": "across c", "lowest_plasmon_eV": 12.72, "interband_onset_eV": null, "reflectance_percent": {"450 nm": 39, "550 nm": 41, "633 nm": 43, "650 nm": 44}, "permittivity_at_633_nm": {"ε1": -0.11, "ε2": 11}, "interband_ε2": {"0.5 eV": 59, "0.75 eV": 30, "1 eV": 18, "1.25 eV": 13, "1.5 eV": 11, "2 eV": 10, "3 eV": 8.8, "5 eV": 10}, "plasmonic_quality_−ε1/ε2_at_633_nm": 0.01, "colour_CIELAB": {"L*": 70, "a*": 1, "b*": 3, "C*": 3}, "sunlight_absorbed_by_an_opaque_piece_percent": 45, "daylight_through_a_10_nm_film_percent": 40, "width_of_hyperbolic_range_eV": 0.0, "absorption_of_a_small_sphere_in_water_um2_per_um3": {"400 to 700 nm": 22, "700 to 1350 nm": 9.7}, "mean_interband_ε2_from_800_to_2500_nm": 22}, "structure": {"cell": {"a": 4.723, "c": 23.125}, "sites": [["Sc", "6c", 0, 0, 0.118], ["Sc", "6c", 0, 0, 0.3696], ["Pd", "3a", 0, 0, 0], ["Cu", "6c", 0, 0, 0.2441], ["In", "3b", 0, 0, 0.5]], "relaxed_in": "r²SCAN", "starting_structure": "a calculated one from the Alexandria database"}, "ground_state": {"method": "r²SCAN", "program": "dft", "energy_above_hull_meV_per_atom": 34, "magnetic_order": "none"}, "notes_on_the_results": {"notes": ["The free electrons' plasma energy is 4.42 eV (4.6 across c and 4.1 along c). The plasmon is given for light polarised across c, where the crystal conducts best. That polarisation's ε₁ first rises through zero at 2.04 eV, but with an ε₂ of 10 that is too damped to count as a plasmon. The lowest zero that is sharp, or has little loss, is the plasmon at 12.72 eV.", "Up to 8 eV, the mean ε₂ of the transitions between bands has a local peak of 11 at 4.6 eV. For light polarised across c, the ε₂ of the transitions between bands is already over 1 at 0.3 eV, the lowest energy that is looked at, so no onset is given. A clear window, in which it stays under 1 just above the plasmon, is looked for only where the plasmon lies under 5 eV.", "At 633 nm, by axis, ε is −0.24 + 10i across c and 0.14 + 11i along c.", "The absorption of a small sphere of it in water has no strong, clear peak between 0.5 and 5 eV, but rises to 45 μm² per μm³ by 5 eV. The sphere's plasmon needs ε₁ near −3.5 and a small ε₂.", "From 5.06 eV to 5.19 eV, ε₁ is negative for one polarisation and positive for another, and that is the widest of several such stretches. But to count as hyperbolic it has to be larger in size than ε₂ in both, and no such range is 0.05 eV wide. Within that stretch it comes nearest at 5.12 eV, where ε is −0.42 + 11i across c and 0.37 + 10i along c."]}, "run_times": {"this_property": ["r²SCAN single point with independent-particle optics (8 atoms, 500 k-points, 127 bands, k·p interpolation between the k-points): 3.0 min on 4 vCPUs (Intel Xeon)."]}}